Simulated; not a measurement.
{"series": "on amorphous SiO₂ with 4.1 OH per nm²: first M(NMe₂)₄ binds at O–H and loses NMe₂ as HNMe₂; then the grafted group loses NMe₂ as HNMe₂ to another O–H; and in this step the grafted group loses NMe₂ as HNMe₂ to another O–H", "what_changes": "the central atom M", "about": "These values are gathered from the members' own records, and the series may have further members that aren't given here. A pair of members is compared in the methods that have both. The methods disagree on it if two put it in opposite orders, each by more than any stated margin, and it's otherwise too close to tell if one is within that margin. Signs are counted likewise. A percentage is null where the mean size is within the margin. Agreement between methods doesn't show that they're right.", "quantities": [{"quantity": "the largest rise on the whole way from the reactants to the products, any desorption included, in eV", "methods_and_checks": ["Plane-wave PAW DFT on slabs in the DFT code, with no zero-point terms. A learned potential proposed the structures, r²SCAN+rVV10 converged them, and any other method is a single point on those. This sort of step missed our check against measurements. Against 4 measured apparent activation energies, of silanes with silica's OH and of water with Al–CH₃, with zero-point terms added, r²SCAN+rVV10 was off by 0.27 eV on average (31% of their mean size), and too low in 2. On the same structures the error was 0.26 eV (30%) in HSE06-D3(BJ), 0.28 eV (33%) in rev-vdW-DF2, 0.48 eV (56%) in RPBE. Of 5 differences over 0.3 eV between those cases, r²SCAN+rVV10 had the right sign in 3, and was off by 0.45 eV (55%) on average. One reference was measured in supercritical CO₂, and one is our slope through two measured rates. No barrier of a metal precursor, or on a nitride, was checked. As a rough test of energies, one molecule's ligand exchanges in r²SCAN+rVV10 released this share of a whole cycle's measured heat, which includes the film's condensation: 72% for Al₂O₃. RPBE has no dispersion term, so can put a state that dispersion binds, as it does a large adsorbed molecule, far too high. The methods' agreement is therefore also counted without it. A value “on a cluster” is a hybrid's on the slab, corrected to the named method on a cluster that is cut from it, and so isn't independent of that hybrid's."], "members": [{"member": "Sn", "note": "Its own record lists a doubt. Its step draws two distant sites together, and its energies may be far lower at a closer pair. Its first exchange was kept to paired silanols, and so may be at another site than that exchange's own record has. It lies at whichever site of one amorphous patch its own search chose, so a difference from another member can be that of their sites.", "r²SCAN+rVV10": 1.46, "CCSD(T) on a cluster": 1.44, "HSE06-D3(BJ)": 1.4, "rev-vdW-DF2": 1.32, "RPBE": 0.81, "ωB97M-V": 1.45}, {"member": "Zr", "note": "No saddle was found. Its own record lists a doubt. Its step draws two distant sites together, and its energies may be far lower at a closer pair. Its first exchange was kept to paired silanols, and so may be at another site than that exchange's own record has. It lies at whichever site of one amorphous patch its own search chose, so a difference from another member can be that of their sites.", "r²SCAN+rVV10": 1.05, "CCSD(T) on a cluster": 1.12, "HSE06-D3(BJ)": 0.99, "rev-vdW-DF2": 0.96, "RPBE": 0.28, "ωB97M-V": 1.06}], "agreement": {"margin": 0.03, "all methods but CCSD(T) on a cluster and RPBE": {"on_each_member's_sign": {"agree": 2, "disagree": 0}, "on_each_pair's_order": {"agree": 1, "disagree": 0}}, "all methods": {"on_each_member's_sign": {"agree": 2, "disagree": 0}, "on_each_pair's_order": {"agree": 1, "disagree": 0}}, "HSE06-D3(BJ) against r²SCAN+rVV10": {"on_each_member's_sign": {"agree": 2, "disagree": 0}, "on_each_pair's_order": {"agree": 1, "disagree": 0}, "mean_difference": -0.06, "mean_absolute_difference_as_percent_of_the_mean_size": 4.8, "mean_absolute_difference_in_changes_between_members_as_percent_of_their_mean_size": 0.0}, "rev-vdW-DF2 against r²SCAN+rVV10": {"on_each_member's_sign": {"agree": 2, "disagree": 0}, "on_each_pair's_order": {"agree": 1, "disagree": 0}, "mean_difference": -0.115, "mean_absolute_difference_as_percent_of_the_mean_size": 9.2, "mean_absolute_difference_in_changes_between_members_as_percent_of_their_mean_size": 12.2}, "ωB97M-V against r²SCAN+rVV10": {"on_each_member's_sign": {"agree": 2, "disagree": 0}, "on_each_pair's_order": {"agree": 1, "disagree": 0}, "mean_difference": 0.0, "mean_absolute_difference_as_percent_of_the_mean_size": 0.8, "mean_absolute_difference_in_changes_between_members_as_percent_of_their_mean_size": 4.9}, "CCSD(T) on a cluster against r²SCAN+rVV10": {"on_each_member's_sign": {"agree": 2, "disagree": 0}, "on_each_pair's_order": {"agree": 1, "disagree": 0}, "mean_difference": 0.025, "mean_absolute_difference_as_percent_of_the_mean_size": 3.6, "mean_absolute_difference_in_changes_between_members_as_percent_of_their_mean_size": 22.0}, "RPBE against r²SCAN+rVV10": {"on_each_member's_sign": {"agree": 2, "disagree": 0}, "on_each_pair's_order": {"agree": 1, "disagree": 0}, "mean_difference": -0.71, "mean_absolute_difference_as_percent_of_the_mean_size": 56.6, "mean_absolute_difference_in_changes_between_members_as_percent_of_their_mean_size": 29.3}}}, {"quantity": "the reaction energy, in eV", "methods_and_checks": ["Plane-wave PAW DFT on slabs in the DFT code, with no zero-point terms. A learned potential proposed the structures, r²SCAN+rVV10 converged them, and any other method is a single point on those. This sort of step missed our check against measurements. Against 4 measured apparent activation energies, of silanes with silica's OH and of water with Al–CH₃, with zero-point terms added, r²SCAN+rVV10 was off by 0.27 eV on average (31% of their mean size), and too low in 2. On the same structures the error was 0.26 eV (30%) in HSE06-D3(BJ), 0.28 eV (33%) in rev-vdW-DF2, 0.48 eV (56%) in RPBE. Of 5 differences over 0.3 eV between those cases, r²SCAN+rVV10 had the right sign in 3, and was off by 0.45 eV (55%) on average. One reference was measured in supercritical CO₂, and one is our slope through two measured rates. No barrier of a metal precursor, or on a nitride, was checked. As a rough test of energies, one molecule's ligand exchanges in r²SCAN+rVV10 released this share of a whole cycle's measured heat, which includes the film's condensation: 72% for Al₂O₃. RPBE has no dispersion term, so can put a state that dispersion binds, as it does a large adsorbed molecule, far too high. The methods' agreement is therefore also counted without it. A value “on a cluster” is a hybrid's on the slab, corrected to the named method on a cluster that is cut from it, and so isn't independent of that hybrid's."], "members": [{"member": "Sn", "note": "Its own record lists a doubt. Its step draws two distant sites together, and its energies may be far lower at a closer pair. Its first exchange was kept to paired silanols, and so may be at another site than that exchange's own record has. It lies at whichever site of one amorphous patch its own search chose, so a difference from another member can be that of their sites.", "r²SCAN+rVV10": 0.59, "CCSD(T) on a cluster": 0.55, "HSE06-D3(BJ)": 0.65, "rev-vdW-DF2": 0.6, "RPBE": 0.23, "ωB97M-V": 0.5}, {"member": "Zr", "note": "Its own record lists a doubt. Its step draws two distant sites together, and its energies may be far lower at a closer pair. Its first exchange was kept to paired silanols, and so may be at another site than that exchange's own record has. It lies at whichever site of one amorphous patch its own search chose, so a difference from another member can be that of their sites.", "r²SCAN+rVV10": 0.04, "HSE06-D3(BJ)": 0.2, "rev-vdW-DF2": 0.1, "RPBE": -0.36, "ωB97M-V": -0.01}], "agreement": {"margin": 0.03, "all methods but CCSD(T) on a cluster and RPBE": {"on_each_member's_sign": {"agree": 1, "disagree": 0, "too_close_to_tell": 1}, "on_each_pair's_order": {"agree": 1, "disagree": 0}}, "all methods": {"on_each_member's_sign": {"agree": 1, "disagree": 1}, "on_each_pair's_order": {"agree": 1, "disagree": 0}}, "HSE06-D3(BJ) against r²SCAN+rVV10": {"on_each_member's_sign": {"agree": 2, "disagree": 0}, "on_each_pair's_order": {"agree": 1, "disagree": 0}, "mean_difference": 0.11, "mean_absolute_difference_as_percent_of_the_mean_size": 34.9, "mean_absolute_difference_in_changes_between_members_as_percent_of_their_mean_size": 18.2}, "rev-vdW-DF2 against r²SCAN+rVV10": {"on_each_member's_sign": {"agree": 2, "disagree": 0}, "on_each_pair's_order": {"agree": 1, "disagree": 0}, "mean_difference": 0.035, "mean_absolute_difference_as_percent_of_the_mean_size": 11.1, "mean_absolute_difference_in_changes_between_members_as_percent_of_their_mean_size": 9.1}, "ωB97M-V against r²SCAN+rVV10": {"on_each_member's_sign": {"agree": 1, "disagree": 0, "too_close_to_tell": 1}, "on_each_pair's_order": {"agree": 1, "disagree": 0}, "mean_difference": -0.07, "mean_absolute_difference_as_percent_of_the_mean_size": 22.2, "mean_absolute_difference_in_changes_between_members_as_percent_of_their_mean_size": 7.3}, "RPBE against r²SCAN+rVV10": {"on_each_member's_sign": {"agree": 1, "disagree": 1}, "on_each_pair's_order": {"agree": 1, "disagree": 0}, "mean_difference": -0.38, "mean_absolute_difference_as_percent_of_the_mean_size": 120.6, "mean_absolute_difference_in_changes_between_members_as_percent_of_their_mean_size": 7.3}}}]}